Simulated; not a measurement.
{"formula": "AmSe2Cl2", "space_group": "C2/m", "property": "band gap", "method": {"name": "HSE06, without phonons or spin–orbit coupling", "program": "our DFT code", "known_error": "We have no test on such magnets, and in our tests on four magnetic dioxides of actinides HSE06 missed the measured gap by 0.3 eV on average."}, "notes": ["Whether the gap is direct is judged in the zone of the magnetic cell, which is twice as large as the crystal's primitive cell and folds its bands.", "With americium this gap may depend on the code: in our one test, of its diiodide, VASP's was 0.4 eV narrower than our DFT code's.", "HSE06 with spin–orbit coupling isn't set up here for magnets.", "Spin–orbit coupling, which is left out, splits a partly filled f shell, and may change this gap markedly.", "The remaining notes are on the crystal's structure and ground state.", "Nearly all the compounds of Am from which the hull is built are copies of like elements' compounds, so a missing competing phase is likelier than usual.", "A partly filled 5f shell has several states in r²SCAN, and a calculation can end in one that is up to 0.1 eV per atom above the lowest, with another gap and another ranking of the magnetic orders. In our tests against measurement, r²SCAN bound trivalent americium too weakly, by about 0.8 eV for each Am atom, and tetravalent by 0.4. So it can make americium divalent where it really isn't.", "The ground state's moments on americium are the spins alone, without the orbital moments that spin–orbit coupling brings. In trivalent americium, the usual kind, the orbital moment cancels the spin, so americium may really have no moment.", "r²SCAN+rVV10 can give a metal moments that are too large, or that the real one lacks, and can choose the wrong order."], "caution": "The crystal's structure or ground state is in some doubt; see the notes after the results.", "structure": {"cell": {"a": 7.005, "b": 14.041, "c": 6.7, "beta": 112.06}, "sites": [["Am", "4g", 0, 0.1702, 0], ["Se", "4i", 0.1095, 0, 0.3077], ["Se", "4i", 0.2938, 0, 0.0957], ["Cl", "8j", 0.2804, 0.2929, 0.2589]], "relaxed_in": "r²SCAN+rVV10", "starting_structure": "a guess, made by putting other elements into another crystal's structure, with its cell estimated from like compounds, by learned potentials and a fit to DFT's volumes"}, "values": {"band_gap_eV": 1.42, "gap_type": "indirect", "least_direct_gap_eV": 1.5, "band_gap_with_spin_orbit_eV": null}, "ground_state": {"method": "r²SCAN+rVV10", "program": "our DFT code", "energy_above_hull_meV_per_atom": 129, "band_gap_eV": 0.0, "band_gap_with_spin_orbit_eV": 0.0, "magnetic_order": "antiferromagnetic", "kind_of_order_is_decided_in_this_method": false}, "notes_on_the_results": {"notes": ["The structure was relaxed as a metal's, since r²SCAN+rVV10 leaves it no gap.", "The remaining notes are on the crystal's structure and ground state.", "The magnetic order is undecided, since the lowest states are too close to rank with confidence.", "r²SCAN puts the filled 5f levels of americium too high and the empty ones too low, which can close a gap. Such salts are usually insulators, so the real crystal may well have a gap.", "Spin–orbit coupling takes the ground state's density of states at the Fermi level from 0.35 to 0.60 per eV per atom. So large a change may come from a sharp peak, and is then unreliable."]}, "run_times": {"this_property": ["Our DFT code, HSE06 single point with band energies, 2 runs (20 atoms, 30 k-points, bands at 9 k-points, spin-polarised): 29 to 46 min each on 32 vCPUs (Intel Xeon).", "Our DFT code, PBEsol+U single point, 2 runs (20 atoms, 5 k-points, spin-polarised): 32 s to 4.2 min each on 4 vCPUs (Intel Xeon).", "Our DFT code, PBEsol+U search for the lowest filling of the orbitals (20 atoms, 5 k-points, spin-polarised, light settings): 3.4 min on 4 vCPUs (Intel Xeon).", "Together these used 41 vCPU-hours."]}}